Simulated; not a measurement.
{"formula": "NaHgMnCl6", "space_group": "C2/c", "property": "band gap", "method": {"name": "HSE06, without phonons or spin–orbit coupling, but for the values that name the coupling", "program": "dft", "known_error": "In our tests on 44 magnetic insulators of 3d metals, HSE06 missed the measured gap, mostly an edge of absorption, by 0.7 eV on average, and was usually too wide."}, "notes": ["Whether the gap is direct is judged in the zone of the magnetic cell, which is twice as large as the crystal's primitive cell and folds its bands.", "That is with the moments along c, and is only an estimate, since a magnet's band edges may be other states in the two methods.", "The remaining notes are on the crystal's structure and ground state.", "r²SCAN+U+rVV10 can choose the wrong magnetic order, or give one to a crystal that really has none."], "structure": {"cell": {"a": 6.882, "b": 10.79, "c": 11.821, "beta": 93.94}, "sites": [["Na", "4a", 0, 0, 0], ["Hg", "4e", 0, 0.311, 0.25], ["Mn", "4e", 0, 0.6636, 0.25], ["Cl", "8f", 0.1365, 0.4907, 0.8685], ["Cl", "8f", 0.1521, 0.1889, 0.8657], ["Cl", "8f", 0.2004, 0.1615, 0.3742]], "relaxed_in": "r²SCAN+U+rVV10 (U = 1.7 eV on Mn)", "starting_structure": "a calculated one from the Alexandria database"}, "values": {"band_gap_eV": 2.02, "gap_type": "indirect", "least_direct_gap_eV": 2.06, "band_gap_with_spin_orbit_eV": 1.99, "sizes_of_the_largest_moments_within_atomic_spheres_μB": {"Mn": 3.75}}, "ground_state": {"method": "r²SCAN+U+rVV10", "program": "dft", "energy_above_hull_meV_per_atom": 25, "band_gap_eV": 1.02, "band_gap_with_spin_orbit_eV": 0.99, "magnetic_order": "antiferromagnetic"}, "notes_on_the_results": {"notes": ["The gap with spin–orbit coupling is HSE06's, less the 0.03 eV that the coupling takes from the gap in r²SCAN+U+rVV10 on this structure.", "The remaining notes are on the crystal's structure and ground state.", "The crystal's relaxation began in space group P-31c with 18 atoms in the primitive cell, and didn't keep that symmetry."]}, "run_times": {"this_property": ["HSE06 single point with band energies (36 atoms, 8 k-points, bands at 6 k-points, spin-polarised): 1.7 min on 32 vCPUs (Intel Xeon)."]}}